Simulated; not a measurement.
{"formula": "HgGa2S4", "space_group": "I-4", "property": "relaxed structure and ground state", "method": {"name": "B3LYP", "program": "dft", "in_general": "The crystal is relaxed with density functional theory in a plane-wave PAW code, using B3LYP, a hybrid functional that was fitted to molecules, with a fifth of exact exchange, with spin. DFT starts from a learned potential's guess (PET-MAD or PET-OMat) where that lies near the starting structure, and from the starting structure too where the guess goes far. A few collinear magnetic orders are tried wherever a moment survives, and the relaxation keeps the starting symmetry unless such an order lowers it. All this is at 0 K, for perfectly ordered crystals, without zero-point energy, spin–orbit coupling, a Hubbard U or long-range dispersion forces. Here r²SCAN relaxes each crystal first and searches its magnetic orders. B3LYP then relaxes it again on a coarser k-mesh, and its energy is corrected to the usual mesh by the change that r²SCAN shows between the two. In HSE06, where we tested it, that leaves an error of about 2 meV per atom in an insulator, and up to 20 in a metal. Where both functionals give a crystal no moments and a gap of over 0.15 eV, and r²SCAN shows that the coarser mesh displaces its structure, that is corrected in the same way."}, "values": {"volume_Å3_per_atom": 24.44, "density_g_per_cm3": 4.55, "formation_energy_eV_per_atom": -0.636, "band_gap_eV": 2.69, "least_direct_gap_eV": 2.69, "magnetic_order": "none"}, "structure": {"cell": {"a": 5.711, "c": 10.488}, "sites": [["Hg", "2a", 0, 0, 0], ["Ga", "2b", 0, 0, 0.5], ["Ga", "2c", 0, 0.5, 0.25], ["S", "8g", 0.2359, 0.2207, 0.6339]], "relaxed_in": "B3LYP", "starting_structure": "a measured one from the Crystallography Open Database", "before_relaxation": {"space_group": "I-4", "cell": {"a": 5.511, "c": 10.239}, "sites": [["Hg", "2a", 0, 0, 0], ["Ga", "2b", 0, 0, 0.5], ["Ga", "2c", 0, 0.5, 0.25], ["S", "8g", 0.2282, 0.2325, 0.6374]]}}, "measured": ["Measured at an unlisted temperature: a = 5.511 Å and c = 10.239 Å (Schwer and Krämer, Zeitschrift für Kristallographie 190, 103, 1990; COD 8104319). The relaxed volume is 10.0% larger. In the measured cell, the relaxed fractional coordinates put every atom within 0.09 Å of its measured place."], "notes_on_the_results": {"notes": ["Relaxed HgGa₂S₄: space group I-4, 7 atoms in the primitive cell, 24.44 Å³ per atom, 4.55 g/cm³", "Neighbours: Hg has 4 S at 2.61 Å [HgS₄ tetrahedron, angles 107 to 115°]. Ga1 has 4 S at 2.32 Å [GaS₄ tetrahedron, angles 105 to 112°]. Ga2 has 4 S at 2.31 Å [GaS₄ tetrahedron, angles 106 to 116°]. S has 2 Ga at 2.31 and 2.32 Å (114° apart) and 1 Hg at 2.61 Å. The shortest Hg–Ga distance is 3.88 Å and Ga–Ga 3.88 Å.", "Formation energy: −0.636 eV per atom, from solid Hg (space group R-3m), α-Ga (space group Cmce) and orthorhombic S₈ (space group Fddd).", "Magnetism: no moments.", "r²SCAN had relaxed the crystal to 22.89 Å³ per atom.", "Band gap (B3LYP): 2.69 eV, direct, at Γ. On this structure r²SCAN's gap is 1.84 eV, and direct."]}, "run_times": {"this_calculation": ["r²SCAN single point, 4 runs (7 atoms): from 7 s (4×4×4 k-mesh, spin-polarised) to 13 s (245 k-points) on 4 vCPUs (AMD EPYC), summing to 39 s.", "r²SCAN relaxation (7 atoms, 4×4×4 k-mesh, 4 steps): 11 s on 4 vCPUs (AMD EPYC).", "B3LYP relaxation (7 atoms, 32 k-points, 6 steps): 25 s on 16 vCPUs (AMD EPYC).", "r²SCAN single point with band energies, 2 runs (7 atoms, 4×4×4 k-mesh): 12 s (bands at 18 k-points) and 21 s (bands at 62 k-points) on 4 vCPUs (AMD EPYC).", "B3LYP single point with band energies (7 atoms, 4×4×4 k-mesh, bands at 2 k-points): 22 s on 16 vCPUs (AMD EPYC).", "Together these used 18 vCPU-minutes."]}}